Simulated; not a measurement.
{"formula": "GaSe2", "space_group": "P1", "property": "spin–orbit splittings at the band edges", "method": {"name": "r²SCAN with spin–orbit coupling", "program": "dft", "known_error": "In our tests on 11 semiconductors with no atom heavier than tellurium, r²SCAN's split-off energies were typically 5% under the measured ones (in Carrier and Wei, arXiv:cond-mat/0403409), while its gaps are usually too narrow, and its spin splittings have had only one test against measurement (Sakano et al., arXiv:1205.3005)."}, "notes": ["The bands, and so the gap, were made self-consistent with spin–orbit coupling, with no atom moved.", "Coordinates of k are in the reciprocal axes of the conventional cell.", "The remaining notes are on the crystal's structure and ground state.", "The gap in r²SCAN+rVV10 is typically 20 to 30% too narrow, by our tests."], "structure": {"cell": {"a": 3.733, "b": 5.963, "c": 7.395, "alpha": 74.61, "beta": 85.12, "gamma": 73.46}, "sites": [["Ga", "1a", 0, 0, 0], ["Ga", "1a", 0.4042, 0.018, 0.3603], ["Se", "1a", 0.03, 0.7507, 0.335], ["Se", "1a", 0.2912, 0.2963, 0.054], ["Se", "1a", 0.3507, 0.1966, 0.6148], ["Se", "1a", 0.6562, 0.8239, 0.8303]], "relaxed_in": "r²SCAN+rVV10", "starting_structure": "a calculated one from the Alexandria database"}, "values": {"r²SCAN_gap_without_the_coupling_eV": 1.44, "r²SCAN_gap_with_the_coupling_eV": 1.42, "valence_top_at": "near k = (0.06, −0.4, 0.25)", "conduction_bottom_at": "near k = (0.49, 0.49, 0.48)", "valence_spin_splitting_meV": 17, "conduction_spin_splitting_meV": 8, "conduction_spin_splitting_coefficient_α_eV_Å": 0.19}, "ground_state": {"method": "r²SCAN+rVV10", "program": "dft", "energy_above_hull_meV_per_atom": 118, "magnetic_order": "none"}, "notes_on_the_results": {"notes": ["Without the coupling, neither edge is a threefold level that lies clear of the other bands, so no split-off energy is given.", "Spins at the valence edge: the band's two branches lie 17 meV apart, with their spins roughly along [3 −3 1]. The edge is a valley away from the k-points at which time reversal makes them meet, so it has no linear coefficient. Of such points the band comes nearest to the edge at the zone-boundary point k = (0, 0.5, 0), 19 meV lower, near which its branches part by 2αk, with α of 0.14 eV Å roughly along [3 0 −1] and next to nothing across it.", "Spins at the conduction edge: the band's two branches lie 7.6 meV apart. The edge lies 0.021 Å⁻¹ from the zone-boundary point k = (0.5, 0.5, 0.5), where time reversal makes them meet, and 1.5 meV lower than the band there. Near that point they part by 2αk, with a linear coefficient α of 0.19 eV Å roughly along [3 0 2], 0.06 roughly along [3 3 −2], and next to nothing at right angles to both. The spins mix Rashba's pattern with a radial one. Their component along any one axis makes up at most 90% of their squared length, with each direction of k weighted by its splitting squared. Rashba's pattern makes up 27% of the spins' squared length, with the same weights."]}, "run_times": {"this_property": ["r²SCAN single point, 2 runs (6 atoms): 9 s (72 k-points) and 30 s (300 k-points) on 4 vCPUs (AMD EPYC).", "r²SCAN single point with band energies (6 atoms, 72 k-points, bands at 250 k-points): 11 s on 16 vCPUs (AMD EPYC).", "r²SCAN single point with band energies, 2 runs (6 atoms, 72 k-points): 12 s (bands at 30 k-points) and 15 s (bands at 52 k-points) on 4 vCPUs (AMD EPYC).", "r²SCAN+SOC single point with band energies (6 atoms, 72 k-points, with a search for the band edges over many further k-points): 28 s on 16 vCPUs (AMD EPYC).", "Together these used 15 vCPU-minutes."]}}